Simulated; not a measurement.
{"film": "amorphous GeS₂", "gas": "CO", "method": "Plane-wave PAW DFT in VASP 6.6.1, at Γ, in fixed periodic cells with one neutral molecule or atom of the gas. The learned potential PET-MAD-S 1.6, with D3, proposed the sites and paths, and chose the optimiser's steps. Any structure here was then relaxed on r²SCAN+rVV10's own forces, with a cutoff of 400 eV and VASP's standard PAW datasets for most non-metals. Those settings also gave the vibrations, and leave multiple bonds such as N₂'s about 1% too long. Energies are single points at those structures, with more accurate datasets and a cutoff of 600 eV, in r²SCAN+rVV10, rev-vdW-DF2, PBE0-D3(BJ) and r²SCAN. The last lacks long-range dispersion, and any of them may prefer another site or path than the first's. Spin is assumed to be absent. Energies have no zero-point or thermal term, unless they say so.", "cells": "The film is modelled by 6 periodic cells, with no surface, which were chosen from 10 for a low energy and a wide gap. First a learned NEP potential quenched them from the melt at a median of about 0.5 K/ps under 0.3 GPa, and the learned PET-MAD-S 1.6 annealed those. r²SCAN, in an earlier build of our DFT code, then aged each by keeping whichever of over 100 local disturbances lowered it, and r²SCAN+rVV10 relaxed it to zero stress. This case tried 5 of them, with their atoms relaxed again in VASP.", "check_against_measurements": "This case has no verdict of its own. r²SCAN+rVV10's medians, with zero-point energy, were compared with measurements by marks that were set beforehand. Plain, melt-quenched amorphous SiO₂ passes, against silica glass. For He, Ne, H₂, O₂, Ar and N₂ the barriers to diffusion are off by 0.11 eV (14%) on average, and the permeabilities, at 200 to 1,000 °C, by a factor of 5. With Kr too, the permeabilities' activation energies are off by 0.16 eV (19%). Ar's barriers are too high, and O₂'s and N₂'s too low. SiO₂ of ordinary density that was built by bond switching is too open: its permeabilities are about 30 times too high, and their activation energies just miss their mark of 25%. A looser set of four barriers to diffusion, whose real films may differ from these cells, is off by 44%, and misses its mark of 35%. He's in amorphous ZrSiO₄ is within 1%, and water's is too low by under 10% in SiO₂ and by about a quarter in porous SiCOH, but H₂'s in hydrogenated carbon is six times too high. Against membranes that probably have pores or defects, with no mark, the activation energies of He and H₂ in SiC:H are six to eight times too high, and in the most methylated SiCOH, He's is about 20% too high and CO₂'s a third of the measured one. So a deposited film may pass a gas far more easily than these cells do.", "known_errors": "These are of the barrier to permeation in r²SCAN+rVV10, with percentages of the values' mean size. A case's cells scatter by 0.42 eV (37%) on average, as a standard deviation, so a median of five is itself rough. In cells of 22 films, nearly all of light elements, eight k-points or single points in a second code (our DFT code) each moved it by under 0.01 eV (under 1%) on average. Relaxing at the final settings moved it by 0.02 eV (1%), mostly through one cell that fell by a fifth. In the learned potential, eight copies of the cell with one molecule lowered it by 0.04 eV (3%) on average, and by up to 0.12 eV, in the 20 that converged. A harder search from another seed gave the same value, to 0.03 eV, in 24 of 28 cells, a lower one in two, a higher one in one, and no path in one. ", "film_alone": {"atoms_in_a_cell": {"Ge": 34, "S": 68}, "density_g_per_cm3": 2.72, "median_gap_at_Γ_eV": {"r²SCAN+rVV10": 1.5, "rev-vdW-DF2": 1.31, "PBE0-D3(BJ)": 2.79, "r²SCAN": 1.51}}, "definitions": "A cell's path is the lowest that was found on which the gas can go on without end, in any one direction, through the periodic film. A window is a narrow place between two voids, and a top is a maximum of the energy along a path. The barrier to permeation is the highest top's energy minus the free gas's, and is negative where the whole path lies below that. The barrier to diffusion is that top's energy minus the cell's lowest site's, for a gas that has come to equilibrium among the sites. The gas has to stay whole, with no new covalent bond, though it may bind to a metal's ion, and H₂O, NH₃, HF and H₂ to any cation. Nothing here includes pinholes, cracks, grain boundaries, pores wider than a cell or transport after a reaction, any of which can carry far more in a real film. The potential searched the windows, dropping any hop in which the gas reacts, and it alone shows that a path joins up. DFT converged those of its tops that could be the highest, and their rivals, and then relaxed to both sides of the highest. A ring is a loop of the film's bonds at that top. The gas is followed in straight lines from the top to the minima on both sides, and may cross the smallest ring well before or after the top, which counts only if that ring is still whole. A larger ring is also named if one was found around the gas at the top. A top's lowest vibration is taken for the one along the path, and is left out. The gas's vibrations are harmonic, with the film held. One whose force constant is negative or under 0.05 eV/Å² is listed as soft, and is raised to that wherever it's used. The film's strain energy is that of its atoms as they stand, with the gas taken away, minus the relaxed film's. Two of the film's atoms count as bonded up to 0.33 Å beyond their covalent radii's sum, but not a metal to a metal, Si or Ge, nor two cations that only share an edge. A bond is listed as broken or made only if their distance also changes by more than 0.5 Å.", "cells_with_a_value": 5, "doubts": ["Some of these results are doubtful; see the notes after them."], "median_barrier_to_permeation_eV": {"r²SCAN+rVV10": 0.47, "rev-vdW-DF2": 0.47, "PBE0-D3(BJ)": 0.45, "r²SCAN": 0.7}, "methods_with_dispersion_agree_on_that": {"on_the_sign": true, "spread_eV": 0.02, "as_a_percent_of_r²SCAN+rVV10's": 4}, "median_barrier_to_diffusion_eV": {"r²SCAN+rVV10": 0.73, "rev-vdW-DF2": 0.72, "PBE0-D3(BJ)": 0.73, "r²SCAN": 0.74}, "r²SCAN+rVV10's_medians_with_the_gas's_zero-point_energy_eV": {"permeation": 0.5, "diffusion": 0.74}, "rough_permeability": {"about": "By transition-state theory at each cell's highest top alone: (kT/h) × (q_top/q_gas) × exp(−E/kT) × L²/(3V) ÷ RT. E is the barrier to permeation with no zero-point energy, L the path's repeat and V the cell's volume. q_top is the partition function of the gas's vibrations there, less the lowest, and q_gas the free ideal gas's in a unit volume, both from the bottoms of their wells. Every method takes r²SCAN+rVV10's vibrations. For a dilute gas, the flux through a film is this times the difference in pressure, divided by the thickness. It leaves out other paths and tops, tunnelling, the film's own motion and any change in the film on heating. It's therefore uncertain by a power of ten at best, and by many where the barrier is high, the film is cold or the cells differ.", "median_log10_of_mol_per_m_s_Pa": {"25 °C": {"r²SCAN+rVV10": -23.6, "rev-vdW-DF2": -23.6, "PBE0-D3(BJ)": -23.3, "r²SCAN": -27.6}, "200 °C": {"r²SCAN+rVV10": -20.4, "rev-vdW-DF2": -20.4, "PBE0-D3(BJ)": -20.2, "r²SCAN": -22.9}, "400 °C": {"r²SCAN+rVV10": -18.6, "rev-vdW-DF2": -18.7, "PBE0-D3(BJ)": -18.5, "r²SCAN": -20.4}}, "r²SCAN+rVV10's_in_each_cell": {"25 °C": [-24.7, -23.6, -21.6, -27.0, -22.3], "200 °C": [-21.1, -20.4, -19.1, -22.2, -19.6], "400 °C": [-19.3, -18.6, -17.7, -19.8, -18.1]}}, "by_cell": {"cell 1": {"search": "The potential tried 75 windows and relaxed 78 hops among 88 sites, in 52,412 force calls. The path repeats after 14.2 Å. DFT was run at 5 of its 11 tops, and at 1 of rival paths.", "highest_top": {"energy_above_the_free_gas_eV": {"r²SCAN+rVV10": 0.52, "rev-vdW-DF2": 0.51, "PBE0-D3(BJ)": 0.51, "r²SCAN": 0.77}, "r²SCAN+rVV10": {"zero-point_energy_above_the_free_gas's_eV": 0.04, "gas's_wavenumbers_per_cm": [100, 150, 210, 210, 2140], "gas's_bonds_Å": [1.14], "nearest_contacts_Å": "C···S 2.79, O···S 2.95, C···S 3.07, O···S 3.24, C···S 3.25, O···Ge 3.25", "gas's_Bader_charge": -0.06, "from_its_centre_to_the_untouched_film's_nearest_atom_Å": 2.21, "film's_largest_move_Å": "S 1.08", "film's_strain_energy_eV": 0.42, "film's_bonds_changed": "none", "gas's_atoms_from_its_centre_Å": "O -0.04 -0.49 0.01; C 0.06 0.65 -0.01", "film's_atoms_within_4_Å_of_that_centre": "S 2.84 0.57 -0.17; S -1.82 1.28 2.34; S -2.56 -1.93 0.53; S 1.34 -0.70 -2.91; Ge -2.14 -0.91 2.45; S -2.66 1.48 -1.57; Ge -3.56 -0.41 -0.73; Ge 2.53 2.75 -0.48; S -0.31 -1.70 3.46; S 1.29 3.51 1.22; S 1.21 3.03 -2.25"}}, "barrier_to_diffusion_eV": {"r²SCAN+rVV10": 0.83, "rev-vdW-DF2": 0.77, "PBE0-D3(BJ)": 0.77, "r²SCAN": 0.85}, "the_step_across_that_top_in_r²SCAN+rVV10": {"gas's_move_Å": 2.7, "film's_largest_move_Å": 0.4, "top_above_the_minima_on_its_two_sides,_at_the_relaxations'_settings_eV": [0.01, 0.28]}}, "cell 2": {"search": "The potential tried 74 windows and relaxed 118 hops among 78 sites, in 65,179 force calls. The path repeats after 13.5 Å. DFT was run at 6 of its 8 tops, and at 10 of rival paths.", "highest_top": {"energy_above_the_free_gas_eV": {"r²SCAN+rVV10": 0.47, "rev-vdW-DF2": 0.47, "PBE0-D3(BJ)": 0.45, "r²SCAN": 0.7}, "r²SCAN+rVV10": {"it_is": "a converged saddle", "zero-point_energy_above_the_free_gas's_eV": 0.03, "gas's_wavenumbers_per_cm": [80, 110, 170, 210, 2150], "gas's_bonds_Å": [1.138], "nearest_contacts_Å": "O···S 2.95, C···S 3.03, C···S 3.05, O···S 3.06, C···S 3.50, O···Ge 3.57", "gas's_Bader_charge": -0.05, "from_its_centre_to_the_untouched_film's_nearest_atom_Å": 2.48, "film's_largest_move_Å": "S 0.66", "film's_strain_energy_eV": 0.38, "film's_bonds_changed": "none", "gas's_atoms_from_its_centre_Å": "O 0.02 0.30 -0.38; C -0.03 -0.40 0.51", "film's_atoms_within_4_Å_of_that_centre": "S 0.07 2.54 1.70; S -2.83 0.73 0.97; S 2.72 -1.46 -0.14; S 0.31 -1.49 -2.72; S -2.77 -2.20 -0.71; Ge -1.23 -2.96 -2.13; Ge -2.09 2.47 2.16; Ge 1.19 1.53 3.39; Ge -0.99 0.02 -3.79"}}, "barrier_to_diffusion_eV": {"r²SCAN+rVV10": 0.73, "rev-vdW-DF2": 0.72, "PBE0-D3(BJ)": 0.73, "r²SCAN": 0.74}, "the_step_across_that_top_in_r²SCAN+rVV10": {"gas's_move_Å": 3.2, "film's_largest_move_Å": 0.6, "smallest_ring_found_that_the_gas_passes_through": "Ge₈S₈", "top_above_the_minima_on_its_two_sides,_at_the_relaxations'_settings_eV": [0.52, 0.04]}}, "cell 3": {"search": "The potential tried 74 windows and relaxed 80 hops among 75 sites, in 45,243 force calls. The path repeats after 13.8 Å. DFT was run at 3 of its 8 tops, and at 3 of rival paths.", "highest_top": {"energy_above_the_free_gas_eV": {"r²SCAN+rVV10": 0.36, "rev-vdW-DF2": 0.41, "PBE0-D3(BJ)": 0.24, "r²SCAN": 0.61}, "r²SCAN+rVV10": {"zero-point_energy_above_the_free_gas's_eV": 0.03, "gas's_wavenumbers_per_cm": [100, 110, 110, 190, 2180], "gas's_bonds_Å": [1.136], "nearest_contacts_Å": "O···S 3.00, O···S 3.16, C···S 3.17, O···Ge 3.33, C···S 3.33, C···Ge 3.37", "gas's_Bader_charge": -0.04, "from_its_centre_to_the_untouched_film's_nearest_atom_Å": 2.46, "film's_largest_move_Å": "S 0.77", "film's_strain_energy_eV": 0.33, "film's_bonds_changed": "none", "gas's_atoms_from_its_centre_Å": "O -0.06 0.48 0.04; C 0.09 -0.64 -0.05", "film's_atoms_within_4_Å_of_that_centre": "S 0.91 -0.19 2.97; S -1.27 1.16 -2.62; S 2.40 0.32 -2.00; S -2.58 -0.55 2.04; Ge -1.14 0.71 3.18; Ge 0.82 1.06 -3.37; Ge -1.49 -2.46 2.30; S -1.30 2.74 2.33; S -1.24 -3.66 0.40"}}, "barrier_to_diffusion_eV": {"r²SCAN+rVV10": 0.51, "rev-vdW-DF2": 0.53, "PBE0-D3(BJ)": 0.44, "r²SCAN": 0.52}, "the_step_across_that_top_in_r²SCAN+rVV10": {"gas's_move_Å": 6.3, "film's_largest_move_Å": 0.5, "top_above_the_minima_on_its_two_sides,_at_the_relaxations'_settings_eV": [0.42, 0.52]}}, "cell 4": {"search": "The potential tried 72 windows and relaxed 48 hops among 91 sites, in 23,343 force calls. The path repeats after 20.2 Å. DFT was run at 6 of its 11 tops, and at 5 of rival paths.", "highest_top": {"energy_above_the_free_gas_eV": {"r²SCAN+rVV10": 0.71, "rev-vdW-DF2": 0.65, "PBE0-D3(BJ)": 0.65, "r²SCAN": 0.95}, "r²SCAN+rVV10": {"it_is": "a structure that was relaxed across the path, where the energy was still rising", "zero-point_energy_above_the_free_gas's_eV": 0.03, "gas's_wavenumbers_per_cm": [80, 80, 110, 160, 2170], "gas's_bonds_Å": [1.137], "nearest_contacts_Å": "C···S 3.21, O···S 3.24, C···S 3.28, O···S 3.32, C···S 3.35, O···S 3.55", "gas's_Bader_charge": -0.04, "from_its_centre_to_the_untouched_film's_nearest_atom_Å": 2.85, "film's_largest_move_Å": "S 1.68", "film's_strain_energy_eV": 0.94, "film's_bonds_changed": "none", "gas's_atoms_from_its_centre_Å": "O -0.45 0.18 0.03; C 0.60 -0.24 -0.04", "film's_atoms_within_4_Å_of_that_centre": "S 0.99 2.97 -0.76; S 0.00 -3.34 0.50; S 0.69 -1.69 -2.98; S -1.30 0.37 3.24; S -3.16 -1.84 1.14; S 3.27 0.46 -1.94"}}, "barrier_to_diffusion_eV": {"r²SCAN+rVV10": 1.0, "rev-vdW-DF2": 0.95, "PBE0-D3(BJ)": 0.96, "r²SCAN": 1.05}, "the_step_across_that_top_in_r²SCAN+rVV10": {"gas's_move_Å": 2.4, "film's_largest_move_Å": 0.3, "smallest_ring_found_that_the_gas_passes_through": "Ge₁₃S₁₃", "top_above_the_minima_on_its_two_sides,_at_the_relaxations'_settings_eV": [0.84, 0.92]}}, "cell 5": {"search": "The potential tried 74 windows and relaxed 72 hops among 69 sites, in 38,904 force calls. The path repeats after 13.7 Å. DFT was run at 2 of its 6 tops, and at 12 of rival paths.", "highest_top": {"energy_above_the_free_gas_eV": {"r²SCAN+rVV10": 0.38, "rev-vdW-DF2": 0.4, "PBE0-D3(BJ)": 0.3, "r²SCAN": 0.63}, "r²SCAN+rVV10": {"it_is": "a converged saddle", "zero-point_energy_above_the_free_gas's_eV": 0.03, "gas's_wavenumbers_per_cm": [100, 140, 160, 220, 2120], "gas's_bonds_Å": [1.142], "nearest_contacts_Å": "C···S 2.91, O···S 2.97, O···S 2.99, O···S 3.37, C···S 3.40, C···Ge 3.53", "gas's_Bader_charge": -0.06, "from_its_centre_to_the_untouched_film's_nearest_atom_Å": 2.52, "film's_largest_move_Å": "S 0.71", "film's_strain_energy_eV": 0.28, "film's_bonds_changed": "none", "gas's_atoms_from_its_centre_Å": "O -0.36 0.12 -0.31; C 0.48 -0.17 0.41", "film's_atoms_within_4_Å_of_that_centre": "S -1.79 -1.93 1.30; S 0.28 2.93 0.52; S 2.24 -1.04 -1.74; Ge -2.16 -0.27 2.75; S -0.22 0.42 3.69; S -2.12 -1.10 -2.90; S -3.04 1.52 1.75; Ge -1.34 2.93 2.06"}}, "barrier_to_diffusion_eV": {"r²SCAN+rVV10": 0.66, "rev-vdW-DF2": 0.68, "PBE0-D3(BJ)": 0.6, "r²SCAN": 0.72}, "the_step_across_that_top_in_r²SCAN+rVV10": {"gas's_move_Å": 4.7, "film's_largest_move_Å": 1.2, "smallest_ring_found_that_the_gas_passes_through": "Ge₁₃S₁₄", "top_above_the_minima_on_its_two_sides,_at_the_relaxations'_settings_eV": [0.24, 0.38]}}}, "notes_on_the_results": {"doubts": ["At cell 4's highest top, no saddle was accepted, and the energy was still rising along the proposed direction, so that value could be too low or too high.", "In cell 5, r²SCAN+rVV10 confirmed no saddle at 1 of the path's tops, and slid well aside and below the proposal there, so the value may be too low."]}, "run_times": ["r²SCAN+rVV10 relaxation and vibrations of the free gas, in VASP (2 atoms): 667 s on 16 vCPUs (AMD EPYC).", "single points in r²SCAN+rVV10, then rev-vdW-DF2, then r²SCAN, then PBE0-D3(BJ), in VASP, 16 runs (2 to 104 atoms): 187 to 8,133 s each on 16 vCPUs (AMD EPYC, Intel Xeon).", "r²SCAN+rVV10 relaxation of the film alone, in VASP, 12 runs (102 atoms): 590 to 4,876 s each on 16 vCPUs (AMD EPYC, Intel Xeon).", "the search for sites and paths with the learned potential PET-MAD-S 1.6, 5 runs (104 atoms): 1,750 to 7,233 s each on 16 vCPUs (AMD EPYC, Intel Xeon).", "r²SCAN+rVV10 relaxation of the gas at a site, in VASP, 20 runs (104 atoms): 693 to 10,457 s each on 16 vCPUs (AMD EPYC, Intel Xeon).", "r²SCAN+rVV10 search for the saddle at a top, in VASP, 53 runs (104 atoms): 973 to 18,634 s each on 16 vCPUs (AMD EPYC, Intel Xeon).", "r²SCAN+rVV10 relaxations from both sides of the highest top, in VASP, 5 runs (104 atoms): 3,494 to 5,370 s each on 16 vCPUs (AMD EPYC, Intel Xeon).", "single points in r²SCAN+rVV10, in VASP, 10 runs (102 atoms): 663 to 1,067 s each on 16 vCPUs (AMD EPYC, Intel Xeon).", "r²SCAN+rVV10 vibrations of the gas in the held film, in VASP, 10 runs (104 atoms): 1,911 to 3,869 s each on 16 vCPUs (AMD EPYC, Intel Xeon)."]}